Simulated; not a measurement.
{"formula": "NaMg4(AsO4)3", "space_group": "I-42d", "property": "orbital make-up of the electronic states", "method": {"name": "r²SCAN, with Löwdin's projections of the states", "program": "our DFT code", "known_error": "In our tests on 61 crystals, our DFT code and VASP agreed within 0.05 eV on a centre and 1 point on a share nine times in ten, but another choice of orbitals often changes a share by 10 to 60% of itself, and typically moves a centre by 0.1 eV, or by 0.3 for an early metal's d and 0.7 for a metal's p."}, "notes": ["Our DFT code projects the states on free atoms' orbitals, made orthogonal by Löwdin's method, and our own script averages over energy, so counts and shares are approximate.", "A shell's centre is the mean energy of the middle 80% of its filled states, over all its element's atoms, and its marks are the means around their 10% and 90% points. Its count includes its share of the bonds, so a formally empty shell has one too.", "What a shell has below the lowest energy that is counted, as in the 2s bands of N, O and F, is left out, so its count can be short.", "Energies are from the valence-band top, and states are counted down to −12 eV, or −17 for As 4s. A shell may have gaps between its marks, so its centre is a mean and needn't be a level. Weight in a distant band can pull a mark far out, and the centre too.", "The shares of the highest filled and the lowest empty state are means over any states that are degenerate with them. Those within 0.3 eV can differ, since a flatter band nearby can outweigh that state.", "The remaining notes are on the crystal's structure and ground state.", "The gap in r²SCAN is typically 20 to 30% too narrow, by our tests."], "caution": "Some of these results are doubtful; see the notes after them.", "structure": {"cell": {"a": 6.81, "c": 19.163}, "sites": [["Na", "4a", 0, 0, 0], ["Mg", "8c", 0, 0, 0.2708], ["Mg", "8d", 0.2572, 0.25, 0.125], ["As", "4b", 0, 0, 0.5], ["As", "8d", 0.845, 0.25, 0.125], ["O", "16e", 0.0077, 0.2034, 0.1906], ["O", "16e", 0.0461, 0.224, 0.3491], ["O", "16e", 0.0579, 0.2068, 0.5441]], "relaxed_in": "r²SCAN", "starting_structure": "a measured one from the Crystallography Open Database"}, "values": {"filled_shells": {"As 4s": {"electrons_per_atom": 0.5, "centre_eV": -8.07, "lower_mark_eV": -8.4, "upper_mark_eV": -7.7}, "As 4p": {"electrons_per_atom": 1.2, "centre_eV": -4.44, "lower_mark_eV": -5.2, "upper_mark_eV": -2.9}, "O 2p": {"electrons_per_atom": 5.2, "centre_eV": -2.07, "lower_mark_eV": -5.3, "upper_mark_eV": -0.3}}, "shares_within_0.3_eV_of_the_valence_band_top_percent": {"O 2p": 98, "the rest": 1}, "shares_within_0.3_eV_of_the_conduction_band_bottom_percent": {"As 4s": 21, "O 2p": 19, "As 4p": 2, "the rest": 58}, "shares_of_the_highest_filled_state_percent": {"O 2p": 98, "the rest": 1}, "shares_of_the_lowest_empty_state_percent": {"As 4s": 21, "O 2p": 16, "As 4p": 2, "the rest": 62}}, "ground_state": {"method": "r²SCAN", "program": "our DFT code", "energy_above_hull_meV_per_atom": 0, "magnetic_order": "none"}, "notes_on_the_results": {"notes": ["The rest of the states lies in shells that aren't named, such as most elements' outer s, or in no orbital, as between the atoms. At the conduction-band bottom it is so large that the named shells are a poor description. Most metals' empty p shells aren't projected on, so their neighbours' counts and shares take in part of that weight."]}, "run_times": {"this_property": ["Our DFT code, r²SCAN single point with density of states (40 atoms, 4×4×4 k-mesh, 9×9×9 k-mesh for the density of states): 1.8 min on 16 vCPUs (AMD EPYC)."]}}